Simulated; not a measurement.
{"formula": "Cs2RbAu3", "space_group": "P4/mmm", "property": "spin–orbit splittings at the band edges", "method": {"name": "r²SCAN with spin–orbit coupling", "program": "dft", "known_error": "In our tests on 11 semiconductors with no atom heavier than tellurium, r²SCAN's split-off energies were typically 5% under the measured ones (in Carrier and Wei, arXiv:cond-mat/0403409), while its gaps are usually too narrow, and its spin splittings have had only one test against measurement (Sakano et al., arXiv:1205.3005)."}, "notes": ["The bands, and so the gap, were made self-consistent with spin–orbit coupling, with no atom moved.", "The crystal has an inversion, which with time reversal keeps every level twofold, so no band's spins are split.", "The remaining notes are on the crystal's structure and ground state.", "In an intermetallic compound, boride, carbide or silicide of a transition metal, the gap in r²SCAN can be too wide as well as too narrow."], "values": {"r²SCAN_gap_without_the_coupling_eV": 1.02, "r²SCAN_gap_with_the_coupling_eV": 0.99, "valence_top_at": "A", "conduction_bottom_at": "X", "valence_spin_splitting_meV": 0, "valence_spin_splitting_coefficient_α_eV_Å": 0, "conduction_spin_splitting_meV": 0, "conduction_spin_splitting_coefficient_α_eV_Å": 0}, "structure": {"cell": {"a": 4.218, "c": 12.606}, "sites": [["Cs", "2g", 0, 0, 0.3281], ["Rb", "1a", 0, 0, 0], ["Au", "1d", 0.5, 0.5, 0.5], ["Au", "2h", 0.5, 0.5, 0.1524]], "relaxed_in": "r²SCAN", "starting_structure": "a calculated one from the Alexandria database"}, "ground_state": {"method": "r²SCAN", "program": "dft", "energy_above_hull_meV_per_atom": 13, "magnetic_order": "none"}, "notes_on_the_results": {"notes": ["Without the coupling, neither edge is a threefold level that lies clear of the other bands, so no split-off energy is given."]}, "run_times": {"this_property": ["r²SCAN+SOC single point with band energies (6 atoms, 50 k-points, with a search for the band edges over many further k-points): 10 s on 16 vCPUs (Intel Xeon)."]}}